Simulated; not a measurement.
{"conductor": "NiSi (MnP type)", "space_group": "Pnma", "grain_boundary": "asymmetric 104° boundary (2 -3 5)/(-1 0 -1)", "guest": "C", "series": ["One C atom in each repeat of the asymmetric 104° boundary (2 -3 5)/(-1 0 -1) of NiSi (MnP type)"], "method_of_the_energies": "Plane-wave PAW DFT in our DFT code, at 0 K, without vibrations or spin–orbit coupling. The periodic cell has 322 atoms, and two boundaries about 15 Å apart, which an inversion makes alike. r²SCAN relaxed its atoms (to 0.015 eV/Å, on a coarser mesh, and without the program's test for saddles) and its third vector. The energies are single points on a mesh of 16 k-points in the whole zone, in a single layer along the normal, with a Gaussian smearing of 0.15 eV extrapolated to none, and with the search for lower electronic states on. Those in PBEsol and RPBE are on r²SCAN's structures, scaled evenly to each method's own bulk volume. The plane waves fade out smoothly around 540 eV in r²SCAN, 510 eV in PBEsol and 510 eV in RPBE. The segregation energy is the cost of moving the guest to the boundary from the perfect crystal, so a negative one favours the boundary. In the perfect crystal the guest is taken as an added atom, and has the lowest of 3 forms that r²SCAN relaxed, in holes that a learned potential proposed. That cell is fixed, and has 144 sites and 74 k-points. Any of the host's formula units that are gained or lost count at the bulk's energy. The clean boundary has the same cutoffs and k-points.", "method_of_the_resistance": "Landauer transmission at zero bias between two semi-infinite perfect crystals, from plane-wave PAW DFT in our DFT code, in r²SCAN, PBEsol and LAK (the meta-GGA of Lebeda, Aschebrock and Kümmel), all on one structure. The junction's potential comes from a slab of 482 atoms, with about 15 Å or more of each crystal, k-points that span 38 Å or more, a Gaussian smearing of 0.1 eV and no search for lower electronic states. Each crystal's potential comes from a bulk run of its own. The plane waves fade out smoothly around 540 eV in r²SCAN, 510 eV in PBEsol and 570 eV in LAK. The conductance per area, G, is averaged over the electrons' energies at 300 K, with the atoms at rest, and is summed over 38 inequivalent k-points in r²SCAN, on a fixed mesh of 12×6. With G₁ and G₂ the perfect crystals' ballistic conductances, the specific resistance is 1/G − (1/G₁ + 1/G₂)/2, a formula that takes the arriving electrons' directions to be randomised. 1 fΩ m² is 10⁻¹⁵ Ω m². The junction is one boundary of the periodic cell, cut midway to the next on each side, and not relaxed again. The program's second, refined self-consistent run was left out.", "structure_found_by": "The clean boundary is the lowest that r²SCAN relaxed after a search on learned potentials. The learned potential PET-MAD relaxed one C atom in each of 259 of the boundary's holes, which gave 147 unlike sites that lie within 4 Å of its plane and beside a disturbed atom. This series takes that potential's three lowest, and others spread evenly over its ranks. This one was number 2 from the lowest, and r²SCAN relaxed it, with no annealing. The guests repeat with the cell.", "tests": "For three lone O and C atoms at such boundaries in Ru and Cu, finer meshes at the boundary changed the segregation energy by at most 0.025 eV (2.5%). A finer sum over k-points, with 15 Å of each crystal in place of 11, changed the added resistance by at most 3% of itself. Thicker grains weren't tested with a guest. Without one, grains about 1.7 times as thick changed the resistance by 7% in MoSi2, by 4% in Cu and by under 2% in seven other conductors. On 15 ordered grain boundaries in 11 conductors, 25 Å of each crystal in the slab changed the resistance by at most 0.5%. As a second code, SIESTA with TBtrans repeated 21 of our smaller general boundaries and faults in PBEsol, on the same structures and by the same formula. Of those, 9 had guests, and all were drawn at random. Our DFT code's whole resistance differed from SIESTA's by a median 0.9%, and by at most 19%.", "lab_check": "We found no usable measurement of what a known amount of an impurity adds to a boundary's resistance. On elemental metals' clean boundaries this method missed its lab check, as in earlier studies, since real polycrystals resisted up to several times as much. These energies haven't been compared with measurements.", "geometry": {"chosen": "At random, from the boundaries with unlike planes on the two sides that fit a small periodic cell, are turned by over 15° and lie over 10° from a symmetric one. It stands for a general boundary, but isn't a draw from a real film's.", "lower grain": {"plane": "(2 -3 5)", "along_x": "[1 -1 -1]"}, "upper grain": {"plane": "(-1 0 -1)", "along_x": "[1 -1 -1]"}, "disorientation_deg": 104, "that_smallest_equivalent_rotation's_axis_from_the_boundary's_normal_deg": 90, "largest_strain_of_either_grain_in_the_plane_percent": 0.02, "r²SCAN_lattice_constants_A": [5.111, 3.345, 5.569]}, "doubts": ["Some of these results are doubtful; see the notes after them."], "guests_per_nm2": 0.79, "segregation_energy_eV": {"r²SCAN": -1.68, "PBEsol": -1.55, "RPBE": -1.48}, "resistance": {"r²SCAN": {"specific_resistance_fOhm_m2": 2.47, "conductance_per_fOhm_m2": 0.2415, "perfect_crystal's_ballistic_conductance_per_fOhm_m2": {"lower grain": 0.578, "upper grain": 0.624}, "percent_of_channels_reflected": {"lower grain": 58.2, "upper grain": 61.3}, "percent_that_must_reflect_for_want_of_a_channel_at_the_same_wavevector_of_this_cell": {"lower grain": 2.0, "upper grain": 9.0}, "change_in_the_resistance_on_every_other_k_point_percent": -0.3}, "PBEsol": {"specific_resistance_fOhm_m2": 2.35, "conductance_per_fOhm_m2": 0.2499, "perfect_crystal's_ballistic_conductance_per_fOhm_m2": {"lower grain": 0.584, "upper grain": 0.632}, "percent_of_channels_reflected": {"lower grain": 57.2, "upper grain": 60.5}, "percent_that_must_reflect_for_want_of_a_channel_at_the_same_wavevector_of_this_cell": {"lower grain": 2.0, "upper grain": 10.0}, "change_in_the_resistance_on_every_other_k_point_percent": 0.2}, "LAK": {"specific_resistance_fOhm_m2": 2.57, "conductance_per_fOhm_m2": 0.2355, "perfect_crystal's_ballistic_conductance_per_fOhm_m2": {"lower grain": 0.574, "upper grain": 0.617}, "percent_of_channels_reflected": {"lower grain": 59.0, "upper grain": 61.8}, "percent_that_must_reflect_for_want_of_a_channel_at_the_same_wavevector_of_this_cell": {"lower grain": 2.0, "upper grain": 9.0}, "change_in_the_resistance_on_every_other_k_point_percent": -0.1}}, "its_range_across_methods_as_percent_of_their_mean": 8.6, "resistivity_that_one_such_boundary_across_a_line_every_10_nm_would_add_uOhm_cm": {"r²SCAN": 24.7, "PBEsol": 23.5, "LAK": 25.7}, "the_clean_boundary": {"r²SCAN_energy_J_m2": 0.93, "specific_resistance_fOhm_m2": {"r²SCAN": 1.94, "PBEsol": 1.85, "LAK": 2.01}}, "added_resistance": {"fOhm_m2": {"r²SCAN": 0.54, "PBEsol": 0.5, "LAK": 0.56}, "as_percent_of_the_clean": {"r²SCAN": 27.7, "PBEsol": 27.3, "LAK": 27.7}, "agreement": "Every method has the resistance rise.", "fOhm_m2_on_every_other_k_point": {"r²SCAN": 0.56, "PBEsol": 0.52, "LAK": 0.58}}, "the_boundary": {"about": "In r²SCAN, against the perfect crystal with as many atoms. An atom is disturbed if its dozen or so nearest neighbours lie, as a root mean square, over 0.23 Å from their places on either side, where one of the wrong element counts as missing. Those counts, the distances and the holes are of the host's atoms alone. A guest's neighbours reach to 1.25 times its shortest bond to another element, allowing for the atoms' sizes.", "guests": [{"height_over_the_boundary's_plane_A": -0.7, "neighbours_A": [["Si", 1.84], ["Si", 1.93], ["Si", 1.96], ["Ni", 2.08], ["Ni", 2.08], ["Ni", 2.17]], "Voronoi_volume_A3": 8.9, "Bader_charge_e": -2.28}], "the_guest_in_the_bulk": {"sort": "an added atom", "neighbours_A": [["Si", 1.82], ["Si", 1.9], ["Ni", 1.9], ["Ni", 1.93], ["Ni", 2.0], ["Si", 2.22]], "Voronoi_volume_A3": 8.2, "Bader_charge_e": -2.14}, "farthest_that_a_host_atom_moved_A": 0.6, "with_the_guests": {"repeat's_area_A2": 126.4, "excess_volume_A3_per_A2": 0.24, "disturbed_atoms_per_nm2": 51.4, "thickness_of_their_layer_A": 8.2, "change_in_pairs_within_2.52_A_per_nm2": {"Si–Si": 1.6, "Si–Ni": -16.6, "Ni–Ni": 7.9}, "shortest_distances_A": {"Si–Si": {"here": 2.36, "in_the_bulk": 2.65}, "Si–Ni": {"here": 2.18, "in_the_bulk": 2.26}, "Ni–Ni": {"here": 2.42, "in_the_bulk": 2.64}}, "roomiest_hole's_distance_to_its_atoms_A": {"here": 2.14, "in_the_bulk": 1.93}}, "clean": {"repeat's_area_A2": 126.4, "excess_volume_A3_per_A2": 0.2, "disturbed_atoms_per_nm2": 48.3, "thickness_of_their_layer_A": 6.7, "change_in_pairs_within_2.52_A_per_nm2": {"Si–Si": 1.6, "Si–Ni": -14.2, "Ni–Ni": 7.9}, "shortest_distances_A": {"Si–Si": {"here": 2.36, "in_the_bulk": 2.65}, "Si–Ni": {"here": 2.2, "in_the_bulk": 2.26}, "Ni–Ni": {"here": 2.42, "in_the_bulk": 2.64}}, "roomiest_hole's_distance_to_its_atoms_A": {"here": 2.14, "in_the_bulk": 1.93}}}, "structure": {"repeat_in_the_plane_A": [[8.2657, 0.0, 0.0], [-1.4951, 15.2944, 0.0]], "lower_crystal": {"fills_the_heights_below_A": -0.118, "vectors_A": [[8.2657, 0.0, 0.0], [-1.4951, 15.2944, 0.0], [-1.8056, -5.7854, 0.753]], "atoms_A": [["Ni", 1.234, 1.689, 2.041], ["Ni", 3.964, 3.693, -0.242], ["Ni", 5.085, 5.758, 0.972], ["Ni", 2.355, 3.754, 3.254], ["Si", 4.046, 1.32, 0.018], ["Si", 1.943, 3.712, 0.986], ["Si", 2.272, 6.127, 2.994], ["Si", 4.376, 3.735, 2.026]]}, "atoms_between_A": [["Si", 3.972, 1.335, -0.053], ["Si", 2.799, 13.96, 0.053], ["Si", 3.855, 9.487, 0.371], ["Ni", 6.984, 11.561, 0.406], ["Ni", 2.909, 11.6, 0.442], ["Si", 1.238, -0.002, 0.494], ["Ni", 0.731, 13.209, 0.665], ["Ni", 4.903, 13.271, 0.703], ["Si", 1.836, 3.721, 0.773], ["Ni", 4.987, 5.789, 0.797], ["Ni", 0.891, 5.841, 0.819], ["Si", 0.879, 8.23, 0.847], ["Si", 0.851, 10.85, 0.968], ["Ni", 2.991, 7.487, 1.237], ["Ni", 7.09, 7.43, 1.243], ["Si", 7.09, 5.035, 1.302], ["Si", 7.305, 2.395, 1.331], ["Si", 6.248, 9.568, 1.463], ["Ni", 1.793, 15.272, 1.71], ["Ni", 7.471, 0.052, 1.751], ["Si", 4.253, 3.717, 1.809], ["Si", -1.297, 13.268, 1.902], ["Ni", 5.252, 1.641, 1.903], ["Ni", 1.176, 1.729, 1.909], ["Si", 3.91, 14.595, 2.388], ["Si", 5.069, 7.433, 2.411], ["Si", 4.147, 11.952, 2.453], ["Ni", 0.035, 9.524, 2.664], ["Ni", 4.226, 9.56, 2.678], ["Si", 2.082, 6.169, 2.851], ["Si", 1.156, 13.309, 2.954], ["Ni", 2.087, 11.184, 2.988], ["Ni", 6.265, 11.238, 3.0], ["Ni", 6.293, 3.72, 3.012], ["Ni", 2.216, 3.799, 3.026], ["Si", 3.193, 1.689, 3.128], ["Si", 2.167, 8.811, 3.143], ["Ni", 4.218, 5.42, 3.281], ["Ni", 0.02, 5.402, 3.289], ["Si", 7.442, 7.546, 3.576], ["Si", 0.171, 3.042, 3.615], ["Si", 0.502, 0.397, 3.704], ["Ni", -0.865, 13.351, 4.159], ["Si", 5.665, 1.716, 4.169], ["Ni", 3.195, 13.274, 4.19], ["Si", 0.054, 11.207, 4.209], ["Ni", 5.181, 14.939, 4.333], ["Si", 6.22, 5.408, 4.485], ["Ni", 1.08, 14.99, 4.486], ["Ni", 1.24, 7.445, 4.668], ["Ni", 5.434, 7.589, 4.677], ["Si", 5.351, 12.614, 4.712], ["Si", 5.456, 9.958, 4.762], ["Si", 3.355, 6.726, 4.989], ["Si", 3.42, 4.101, 5.032], ["Ni", 3.386, 9.101, 5.232], ["Ni", -0.73, 9.141, 5.302], ["Ni", 7.739, 1.707, 5.31], ["Si", 2.453, 11.265, 5.316], ["Ni", 3.608, 1.787, 5.327], ["Si", 0.283, 5.37, 5.565], ["Ni", 1.36, 3.359, 5.67], ["Ni", 5.533, 3.391, 5.678], ["Si", 3.173, 15.017, 5.701], ["Si", 1.585, 1.123, 6.139], ["Si", 0.481, 13.586, 6.214], ["Ni", 4.524, 11.358, 6.412], ["Ni", 0.438, 11.243, 6.468], ["Si", 1.458, 9.063, 6.565], ["Si", 5.766, 15.17, 6.584], ["Ni", 2.352, 5.451, 6.625], ["Ni", 6.639, 12.942, 6.655], ["Ni", 6.497, 5.502, 6.721], ["Si", 7.527, 3.313, 6.877], ["Ni", 2.594, 13.007, 6.89], ["Ni", 4.484, 7.008, 6.916], ["Si", 6.555, 7.848, 6.963], ["Ni", 0.378, 7.087, 6.967], ["Si", 6.598, 10.516, 7.075], ["C", 3.2, 8.585, 7.334], ["Si", 4.577, 1.978, 7.345], ["Si", 4.416, 4.622, 7.354], ["Ni", 3.838, 15.175, 7.878], ["Si", 4.774, 12.979, 8.018], ["Si", 1.791, 3.737, 8.063], ["Si", 4.348, 9.792, 8.112], ["Si", 2.746, 6.962, 8.272], ["Si", 1.405, 0.207, 8.308], ["Si", 1.247, 11.162, 8.564], ["Ni", 6.167, 14.537, 8.734], ["Si", 1.913, 14.33, 8.794], ["Ni", -0.84, 11.806, 8.853], ["Si", 7.128, 5.121, 8.857], ["Si", 0.142, 8.064, 8.945], ["Ni", 3.358, 11.625, 8.969], ["Ni", 6.323, 9.058, 8.975], ["Si", 6.497, 1.512, 9.006], ["Ni", 3.75, 3.145, 9.029], ["Ni", -0.205, 3.107, 9.037], ["Ni", 2.193, 9.162, 9.056], ["Ni", 0.979, 5.822, 9.073], ["Ni", 5.063, 5.899, 9.125], ["Ni", 4.546, 0.806, 10.171], ["Ni", 0.335, 0.843, 10.288], ["Ni", 1.4, 12.731, 10.321], ["Ni", 5.474, 12.761, 10.33], ["Si", -0.638, 13.701, 10.339], ["Si", 2.458, 1.697, 10.368], ["Ni", 0.211, 9.878, 10.393], ["Ni", 5.901, 3.786, 10.405], ["Ni", 7.186, 6.852, 10.461], ["Ni", 4.317, 9.83, 10.464], ["Ni", 1.718, 3.862, 10.473], ["Ni", 2.998, 6.886, 10.503], ["Si", 5.125, 7.719, 10.58], ["Si", 6.405, 10.728, 10.612], ["Si", 3.827, 4.744, 10.662], ["Si", 5.017, 15.051, 10.858], ["Si", 3.464, 11.961, 11.173], ["Si", 7.9, 2.906, 11.267], ["Si", 2.235, 8.986, 11.268], ["Si", 0.944, 5.959, 11.284], ["Si", 2.472, 14.343, 11.621], ["Si", 5.41, 2.11, 11.824], ["Si", 6.785, 5.173, 11.97], ["Si", 1.136, 11.232, 12.003], ["Si", -0.149, 8.24, 12.006], ["Si", 1.204, 0.312, 12.361], ["Si", 6.522, 12.506, 12.458], ["Si", 2.613, 3.355, 12.536], ["Ni", 3.332, 1.157, 12.551], ["Ni", 0.377, 13.446, 12.552], ["Si", 5.242, 9.439, 12.578], ["Ni", 4.48, 13.503, 12.588], ["Si", 3.947, 6.437, 12.617], ["Ni", 7.387, 1.137, 12.648], ["Ni", -0.91, 10.34, 12.742], ["Ni", 4.726, 4.264, 12.742], ["Ni", 6.057, 7.311, 12.778], ["Ni", 3.188, 10.349, 12.814], ["Ni", 0.559, 4.304, 12.816], ["Ni", 1.881, 7.353, 12.843], ["Ni", 2.489, 14.34, 13.986], ["Ni", 6.682, 14.31, 13.987], ["Ni", 1.275, 2.068, 14.028], ["Ni", 5.362, 2.098, 14.087], ["Ni", 5.335, 11.221, 14.124], ["Ni", 2.668, 5.179, 14.165], ["Ni", 4.017, 8.207, 14.206], ["Si", 4.61, 15.222, 14.208], ["Ni", 6.743, 5.173, 14.221], ["Ni", 1.157, 11.244, 14.231], ["Si", 3.279, 12.19, 14.24], ["Si", 7.482, 2.976, 14.253], ["Ni", -0.172, 8.234, 14.269], ["Si", 0.599, 6.068, 14.399], ["Si", 1.964, 9.102, 14.449], ["Si", 0.442, 13.418, 14.82], ["Si", 3.293, 1.172, 14.826], ["Si", 4.679, 4.261, 14.992], ["Si", -0.911, 10.352, 15.007], ["Si", 6.037, 7.311, 15.038]], "upper_crystal": {"fills_the_heights_above_A": 15.299, "vectors_A": [[-1.3541, -3.0589, 0.0], [6.9116, -3.0589, 0.0], [-3.16, 1.3985, 3.7652]], "atoms_A": [["Ni", -1.331, 17.87, 16.441], ["Ni", 1.4, 14.833, 16.499], ["Ni", 2.521, 14.337, 14.157], ["Ni", -0.209, 17.374, 14.099], ["Si", 1.482, 16.626, 18.077], ["Si", -0.621, 15.727, 15.658], ["Si", -0.291, 15.581, 12.521], ["Si", 1.812, 16.48, 14.94]]}}, "notes_on_the_results": {"doubts": ["Atoms in the middle between the two boundaries lie up to 0.3 Å from the crystal's sites, so the junction is strained where it meets the perfect crystals, and a longer cell may give other values.", "In r²SCAN, PBEsol and LAK: a crystal's potential in the slab strays from its bulk's by over 0.15 eV somewhere, so the slab may be too short."]}, "run_times": ["relaxations of the guest in the boundary's holes, on the learned potential PET-MAD (322 atoms): 1,772 s on 32 vCPUs (AMD EPYC).", "r²SCAN relaxation of the boundary with its guest, in our DFT code (322 atoms): 860 s on 16 vCPUs (AMD EPYC 9755).", "r²SCAN single points of the grains' perfect crystals, in our DFT code (8 atoms): 9 s on one H200.", "r²SCAN relaxation of the clean boundary, in our DFT code (320 atoms): 12 s on one H200.", "relaxations of the guest in the perfect crystal's holes, on the learned potential PET-MAD (145 atoms): 252 s on 32 vCPUs (AMD EPYC).", "r²SCAN relaxation of the guest in the perfect crystal, in our DFT code, 3 runs (145 atoms): 12 to 14 s each on one H100.", "r²SCAN single point of the perfect supercell, in our DFT code, 2 runs (144 atoms): 12 to 39 s each on one H200.", "r²SCAN single point of the guest in the perfect crystal, in our DFT code (145 atoms): 65 s on one H100.", "PBEsol relaxation of the bulk, in our DFT code (8 atoms): 23 s on 16 vCPUs (AMD EPYC).", "PBEsol single point of the guest in the perfect crystal, in our DFT code (145 atoms): 40 s on one H100.", "PBEsol single point of the perfect supercell, in our DFT code (144 atoms): 33 s on one H200.", "RPBE relaxation of the bulk, in our DFT code (8 atoms): 23 s on 16 vCPUs (AMD EPYC).", "RPBE single point of the guest in the perfect crystal, in our DFT code (145 atoms): 43 s on one H100.", "RPBE single point of the perfect supercell, in our DFT code (144 atoms): 41 s on one H200.", "r²SCAN single point of the bicrystal with its guests, in our DFT code (322 atoms): 2,116 s on 32 vCPUs (Intel Xeon).", "r²SCAN single points of the grains' perfect crystals, in our DFT code (8 atoms): 22 s on one H100.", "PBEsol single point of the bicrystal with its guests, in our DFT code (322 atoms): 1,096 s on 32 vCPUs (AMD EPYC 9755).", "PBEsol single points of the grains' perfect crystals, in our DFT code (8 atoms): 15 s on one H100.", "RPBE single point of the bicrystal with its guests, in our DFT code (322 atoms): 1,027 s on 32 vCPUs (AMD EPYC).", "RPBE single points of the grains' perfect crystals, in our DFT code (8 atoms): 19 s on one H100.", "r²SCAN single point of the bicrystal, in our DFT code (320 atoms): 73 s on one H100.", "PBEsol single point of the bicrystal, in our DFT code (320 atoms): 36 s on one H100.", "RPBE single point of the bicrystal, in our DFT code (320 atoms): 36 s on one H100.", "r²SCAN transmission in our DFT code, 2 runs (481 to 482 atoms): 273 to 308 s each on one H100.", "PBEsol transmission in our DFT code, 2 runs (481 to 482 atoms): 266 to 293 s each on one H100.", "LAK transmission in our DFT code, 2 runs (481 to 482 atoms): 511 to 554 s each on one H100.", "r²SCAN relaxation of the boundary with its guests taken out again, in our DFT code (320 atoms): 727 s on 16 vCPUs (AMD EPYC 9755)."]}